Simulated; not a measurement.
{"series": "Ions by the loss of X from As(NHMe)X2, in the gas", "what_changes": "the ligand X", "about": "These values are gathered from the members' own records, and the series may have further members that aren't given here. A pair of members is compared in the methods that have both. The methods disagree on it if two put it in opposite orders, each by more than any stated margin, and it's otherwise too close to tell if one is within that margin. Signs are counted likewise. A percentage is null where the mean size is within the margin. Agreement between methods doesn't show that they're right.", "quantities": [{"quantity": "the threshold at 0 K of dissociative attachment, with the electron on what is lost, in eV", "methods_and_checks": ["A threshold is the least energy that an electron has to bring for the parts at rest, with no barrier or resonance calculated, and a negative one means that the step gives out energy. Single points in PySCF, in a triple-zeta basis with diffuse functions (quadruple zeta for CCSD(T)), on ωB97X-D3(BJ) structures, with a shared spin–orbit shift and, unless the value is vertical, zero-point energy. A member may never have been made. Each ion has the lowest form that any start reached. Other isomers weren't searched for, and may lie lower. Thresholds of attachment aren't checked against measurements."], "members": [{"member": "e⁻ + AsH2(NHMe) → AsH(NHMe) + H⁻ (X = H)", "ωB97M-V": 2.11, "PBE0-D3(BJ)": 2.2, "r²SCAN-D4": 2.11, "B2GP-PLYP-D3(BJ)": 2.29, "CCSD(T)": 2.19}, {"member": "e⁻ + AsMe2(NHMe) → AsMe(NHMe) + CH3⁻ (X = Me)", "ωB97M-V": 2.55, "PBE0-D3(BJ)": 2.6, "r²SCAN-D4": 2.48, "B2GP-PLYP-D3(BJ)": 2.57, "CCSD(T)": 2.57}, {"member": "e⁻ + AsCl2(NHMe) → AsCl(NHMe) + Cl⁻ (X = Cl)", "ωB97M-V": -0.25, "PBE0-D3(BJ)": -0.19, "r²SCAN-D4": -0.24, "B2GP-PLYP-D3(BJ)": -0.22, "CCSD(T)": -0.2}], "agreement": {"margin": 0.05, "all methods": {"on_each_member's_sign": {"agree": 3, "disagree": 0}, "on_each_pair's_order": {"agree": 3, "disagree": 0}}, "PBE0-D3(BJ) against ωB97M-V": {"on_each_member's_sign": {"agree": 3, "disagree": 0}, "on_each_pair's_order": {"agree": 3, "disagree": 0}, "mean_difference": 0.0667, "mean_absolute_difference_as_percent_of_the_mean_size": 4.1, "mean_absolute_difference_in_changes_between_members_as_percent_of_their_mean_size": 1.4}, "r²SCAN-D4 against ωB97M-V": {"on_each_member's_sign": {"agree": 3, "disagree": 0}, "on_each_pair's_order": {"agree": 3, "disagree": 0}, "mean_difference": -0.02, "mean_absolute_difference_as_percent_of_the_mean_size": 1.6, "mean_absolute_difference_in_changes_between_members_as_percent_of_their_mean_size": 2.9}, "B2GP-PLYP-D3(BJ) against ωB97M-V": {"on_each_member's_sign": {"agree": 3, "disagree": 0}, "on_each_pair's_order": {"agree": 3, "disagree": 0}, "mean_difference": 0.0767, "mean_absolute_difference_as_percent_of_the_mean_size": 4.7, "mean_absolute_difference_in_changes_between_members_as_percent_of_their_mean_size": 5.7}, "CCSD(T) against ωB97M-V": {"on_each_member's_sign": {"agree": 3, "disagree": 0}, "on_each_pair's_order": {"agree": 3, "disagree": 0}, "mean_difference": 0.05, "mean_absolute_difference_as_percent_of_the_mean_size": 3.1, "mean_absolute_difference_in_changes_between_members_as_percent_of_their_mean_size": 2.1}}}, {"quantity": "the threshold at 0 K of dissociative ionisation, in eV", "methods_and_checks": ["A threshold is the least energy that an electron has to bring for the parts at rest, with no barrier or resonance calculated, and a negative one means that the step gives out energy. Single points in PySCF, in a triple-zeta basis with diffuse functions (quadruple zeta for CCSD(T)), on ωB97X-D3(BJ) structures, with a shared spin–orbit shift and, unless the value is vertical, zero-point energy. A member may never have been made. Each ion has the lowest form that any start reached. Other isomers weren't searched for, and may lie lower. The check that follows covers only the members that are marked as within it. On 16 measured thresholds of dissociative ionisation (of halomethanes, three hydrides and three carbonyls), ωB97M-V is off by a mean of 0.25 eV (2.1%), which passes the limit of 3% that was set beforehand, as do its trends."], "members": [{"member": "e⁻ + AsH2(NHMe) → AsH(NHMe)⁺ + H + 2 e⁻ (X = H)", "ωB97M-V": 9.88, "PBE0-D3(BJ)": 9.86, "r²SCAN-D4": 9.88, "B2GP-PLYP-D3(BJ)": 9.75, "CCSD(T)": 9.86}, {"member": "e⁻ + AsMe2(NHMe) → AsMe(NHMe)⁺ + CH3 + 2 e⁻ (X = Me)", "ωB97M-V": 9.14, "PBE0-D3(BJ)": 9.12, "r²SCAN-D4": 8.95, "B2GP-PLYP-D3(BJ)": 9.02, "CCSD(T)": 9.13}, {"member": "e⁻ + AsCl2(NHMe) → AsCl(NHMe)⁺ + Cl + 2 e⁻ (X = Cl)", "ωB97M-V": 10.39, "PBE0-D3(BJ)": 10.41, "r²SCAN-D4": 10.39, "B2GP-PLYP-D3(BJ)": 10.28, "CCSD(T)": 10.32}], "agreement": {"margin": 0.05, "all methods": {"on_each_member's_sign": {"agree": 3, "disagree": 0}, "on_each_pair's_order": {"agree": 3, "disagree": 0}}, "PBE0-D3(BJ) against ωB97M-V": {"on_each_member's_sign": {"agree": 3, "disagree": 0}, "on_each_pair's_order": {"agree": 3, "disagree": 0}, "mean_difference": -0.00667, "mean_absolute_difference_as_percent_of_the_mean_size": 0.2, "mean_absolute_difference_in_changes_between_members_as_percent_of_their_mean_size": 3.2}, "r²SCAN-D4 against ωB97M-V": {"on_each_member's_sign": {"agree": 3, "disagree": 0}, "on_each_pair's_order": {"agree": 3, "disagree": 0}, "mean_difference": -0.0633, "mean_absolute_difference_as_percent_of_the_mean_size": 0.6, "mean_absolute_difference_in_changes_between_members_as_percent_of_their_mean_size": 15.2}, "B2GP-PLYP-D3(BJ) against ωB97M-V": {"on_each_member's_sign": {"agree": 3, "disagree": 0}, "on_each_pair's_order": {"agree": 3, "disagree": 0}, "mean_difference": -0.12, "mean_absolute_difference_as_percent_of_the_mean_size": 1.2, "mean_absolute_difference_in_changes_between_members_as_percent_of_their_mean_size": 1.6}, "CCSD(T) against ωB97M-V": {"on_each_member's_sign": {"agree": 3, "disagree": 0}, "on_each_pair's_order": {"agree": 3, "disagree": 0}, "mean_difference": -0.0333, "mean_absolute_difference_as_percent_of_the_mean_size": 0.3, "mean_absolute_difference_in_changes_between_members_as_percent_of_their_mean_size": 4.8}}}, {"quantity": "the threshold at 0 K of dissociative attachment, with the electron on what remains, in eV", "methods_and_checks": ["A threshold is the least energy that an electron has to bring for the parts at rest, with no barrier or resonance calculated, and a negative one means that the step gives out energy. Single points in PySCF, in a triple-zeta basis with diffuse functions (quadruple zeta for CCSD(T)), on ωB97X-D3(BJ) structures, with a shared spin–orbit shift and, unless the value is vertical, zero-point energy. A member may never have been made. Each ion has the lowest form that any start reached. Other isomers weren't searched for, and may lie lower. Thresholds of attachment aren't checked against measurements."], "members": [{"member": "e⁻ + AsH2(NHMe) → AsH(NHMe)⁻ + H (X = H)", "ωB97M-V": 2.03, "PBE0-D3(BJ)": 2.0, "r²SCAN-D4": 2.02, "B2GP-PLYP-D3(BJ)": 2.02, "CCSD(T)": 2.01}, {"member": "e⁻ + AsMe2(NHMe) → AsMe(NHMe)⁻ + CH3 (X = Me)", "ωB97M-V": 2.0, "PBE0-D3(BJ)": 2.01, "r²SCAN-D4": 1.84, "B2GP-PLYP-D3(BJ)": 1.97, "CCSD(T)": 1.95}, {"member": "e⁻ + AsCl2(NHMe) → AsCl(NHMe)⁻ + Cl (X = Cl)", "ωB97M-V": 1.93, "PBE0-D3(BJ)": 2.03, "r²SCAN-D4": 2.05, "B2GP-PLYP-D3(BJ)": 1.94, "CCSD(T)": 1.88}], "agreement": {"margin": 0.05, "all methods": {"on_each_member's_sign": {"agree": 3, "disagree": 0}, "on_each_pair's_order": {"agree": 0, "disagree": 1, "too_close_to_tell": 2}}, "PBE0-D3(BJ) against ωB97M-V": {"on_each_member's_sign": {"agree": 3, "disagree": 0}, "on_each_pair's_order": {"agree": 0, "disagree": 0, "too_close_to_tell": 3}, "mean_difference": 0.0267, "mean_absolute_difference_as_percent_of_the_mean_size": 2.3, "mean_absolute_difference_in_changes_between_members_as_percent_of_their_mean_size": 130.0}, "r²SCAN-D4 against ωB97M-V": {"on_each_member's_sign": {"agree": 3, "disagree": 0}, "on_each_pair's_order": {"agree": 0, "disagree": 1, "too_close_to_tell": 2}, "mean_difference": -0.0167, "mean_absolute_difference_as_percent_of_the_mean_size": 4.9, "mean_absolute_difference_in_changes_between_members_as_percent_of_their_mean_size": 280.0}, "B2GP-PLYP-D3(BJ) against ωB97M-V": {"on_each_member's_sign": {"agree": 3, "disagree": 0}, "on_each_pair's_order": {"agree": 1, "disagree": 0, "too_close_to_tell": 2}, "mean_difference": -0.01, "mean_absolute_difference_as_percent_of_the_mean_size": 0.8, "mean_absolute_difference_in_changes_between_members_as_percent_of_their_mean_size": 40.0}, "CCSD(T) against ωB97M-V": {"on_each_member's_sign": {"agree": 3, "disagree": 0}, "on_each_pair's_order": {"agree": 2, "disagree": 0, "too_close_to_tell": 1}, "mean_difference": -0.04, "mean_absolute_difference_as_percent_of_the_mean_size": 2.0, "mean_absolute_difference_in_changes_between_members_as_percent_of_their_mean_size": 30.0}}}]}